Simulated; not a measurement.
{"material": "amorphous SiO₂/largely crystalline HfO₂ with an oxide layer of 75% Ti and 25% In", "family": "dipole layers between amorphous silica and largely crystalline hafnia", "design": {"dopant": "In", "codopant": "Ti", "share": 75}, "added_cations_1e14_per_cm2": {"In": 1.81, "Ti": 5.44}, "method": "Learned potentials made this structure. NEP89 quenched the two films, and PET-MAD relaxed them, and then, with every mass set to 25 u, melted the middle of the stack at 5000 K, held it at 3200 K for 4.5 ps, cooled it to 1400 K in 9 ps and then to 100 K, and relaxed it. r²SCAN at 500 eV (PAW, Γ point, dipole correction) then relaxed it for up to 12 steps, towards 0.12 eV/Å. Atoms tagged 0 stayed where the potentials put them, and those tagged 2 moved as one body. The undoped stacks' and crystalline oxides' values were calculated beforehand in the DFT code, with the same PAW files. A threshold shift is the vacuum step of a blank, which is the same stack with a layer of HfO₂, less this stack's.", "check_against_measurements": "This method missed its check: for six elements, differences between mean shifts were 0.32 V off, where 0.25 was allowed and predicting no change gives 0.44. That supports a large change's direction, and not its size. The other quantities are unchecked. No measured shift was compared for In. Measured with Ti alone, in other stacks: about +0.25 V for 1 nm of its oxide (Maeng et al., Applied Physics Letters 96, 082905, 2010).", "limits": "There is no silicon channel, gate metal or fixed charge, and the layer was put at the interface by hand. The potentials have no explicit long-range electrostatics. PET-MAD's energies favour large dipoles more than r²SCAN's do, so it probably exaggerates differences between layers. The slab's free faces can set its gap. The melt's height is fixed by an assumed volume for each oxide, which the added thickness mostly repeats.", "note": "This is one small glass. Its step scatters from glass to glass by 0.6 to 1.2 V, depending on the layer, so only the mean of many is a prediction. A state's shares are as the DFT code divides it among the atoms, and another division would give other shares.", "zero_of_the_shifts": "The blank only adds HfO₂ to HfO₂, which should shift nothing, yet its vacuum step lies 0.26 ± 0.05 V from that of the stack with no layer, for an unknown cause. So the zero of these shifts is unsure by about that much, and those from the blank were mostly more negative than the measured ones. This layer's mean shift is negative from the blank and positive from the stack with no layer, so the calculation doesn't show which way it moves a threshold.", "threshold_shift_of_all_cells_V": {"mean": -0.133, "standard_error": 0.06, "cells": 127, "mean_from_the_stack_with_no_layer": 0.128}, "r2SCAN": {"vacuum_step_hafnia_less_silica_eV": -2.032, "slab_gap_eV": 3.482, "highest_filled_state_shares": {"O": 0.94, "Si": 0.01, "Hf": 0.03, "In": 0.0, "Ti": 0.02}, "lowest_empty_state_shares": {"O": 0.22, "Si": 0.0, "Hf": 0.04, "In": 0.05, "Ti": 0.7}, "threshold_shift_V": 0.175, "largest_force_left_eV_per_angstrom": 0.076, "dopants": {"In": {"effective_coordination_number": 4.42, "oxygen_bond_angstrom": 2.104, "share_of_its_oxygens_on_Si": 0.44, "share_of_its_oxygens_on_Hf": 0.67}, "Ti": {"effective_coordination_number": 4.78, "oxygen_bond_angstrom": 1.91, "share_of_its_oxygens_on_Si": 0.08, "share_of_its_oxygens_on_Hf": 0.8}}, "Si_O_Si_bridges": 44, "oxygens_on_one_Si": 8, "O_O_bonds": 0}, "structure_from_the_learned_potentials": {"cell_angstrom": [10.5, 10.5, 29.0], "elements": "O O Si O Si O O O O O Si Si O O O O O O O Si O O Si O O O O O Si O O O O Si O Si O Si O O Si O O O Si O O O Si O Si Si Si Si Si O O O O O O O O O Si Si Si Si O Si O Si Hf O O O Hf Hf O O O O O O Hf Hf O O O O O O O O O O O O O O O Hf Hf O O Hf Hf O O Hf Hf O O O Hf O O Hf Hf Hf O Hf O O O O O Hf O O Hf Hf O Hf O O O O Hf Hf O O Hf Hf O O In O O Ti O Ti Ti O O Ti Ti In Ti O O O O O O O O", "tags": "00010011011110000011101100110101000001010110010010111111110011111000000011221221212122212111122122222211211112222122112211212112221121111212111211111111111111111111111", "positions_angstrom": [[3.497, 2.172, 6.315], [4.709, 10.22, 8.642], [0.591, 2.062, 8.677], [7.544, 2.602, 9.54], [2.102, 1.363, 6.325], [1.678, 7.81, 5.217], [0.69, 1.871, 10.281], [3.014, 4.931, 12.199], [9.574, 1.588, 8.333], [8.854, 0.327, 10.322], [6.887, 4.075, 9.84], [9.184, 5.174, 11.516], [4.273, 6.811, 13.612], [1.025, 2.388, 5.66], [9.637, 4.157, 6.408], [4.038, 8.484, 5.869], [7.383, 0.137, 8.284], [5.687, 0.768, 6.475], [5.43, 8.516, 10.432], [2.934, 5.973, 13.433], [9.958, 6.174, 10.467], [10.448, 8.305, 8.95], [4.621, 2.419, 10.171], [7.682, 5.057, 10.851], [1.365, 6.654, 7.598], [8.922, 6.267, 8.029], [7.966, 7.85, 10.026], [2.62, 8.341, 9.769], [2.509, 8.99, 5.975], [9.549, 7.491, 18.245], [2.26, 10.498, 5.45], [3.106, 2.898, 10.545], [4.19, 7.248, 8.246], [8.236, 1.189, 9.152], [9.948, 6.637, 5.682], [6.011, 10.142, 7.616], [7.526, 5.428, 5.988], [4.221, 8.63, 9.32], [5.747, 3.474, 6.39], [4.928, 1.162, 11.198], [4.978, 2.168, 6.93], [9.49, 5.666, 13.026], [9.605, 3.619, 11.36], [4.911, 2.234, 8.573], [9.001, 5.64, 6.537], [6.556, 7.313, 12.376], [5.216, 6.1, 6.35], [1.629, 1.094, 7.874], [0.022, 2.354, 11.682], [0.963, 3.523, 8.037], [5.895, 6.917, 13.788], [9.294, 7.163, 9.355], [4.362, 0.987, 12.763], [2.764, 3.328, 12.079], [6.914, 8.346, 11.189], [1.67, 7.007, 13.371], [8.703, 8.707, 15.755], [1.258, 2.942, 12.55], [6.573, 4.87, 8.443], [2.074, 9.091, 7.528], [5.589, 0.956, 13.881], [5.514, 3.707, 10.599], [9.706, 1.184, 12.506], [6.467, 5.496, 14.238], [9.173, 10.255, 11.775], [6.244, 4.941, 6.836], [4.938, 7.596, 6.878], [1.471, 7.997, 8.523], [6.199, 8.6, 7.15], [1.042, 6.544, 5.999], [1.518, 5.007, 5.715], [0.704, 3.779, 6.435], [9.75, 8.908, 19.69], [8.074, 2.488, 19.933], [6.29, 6.528, 21.967], [9.79, 4.005, 21.778], [6.315, 3.487, 19.702], [8.04, 5.413, 22.26], [8.036, 9.292, 23.713], [7.59, 3.049, 15.782], [6.29, 4.004, 21.776], [9.675, 5.064, 18.238], [2.789, 6.527, 21.969], [2.835, 2.434, 17.754], [4.539, 5.414, 22.259], [1.038, 0.165, 22.245], [8.043, 6.853, 23.78], [8.062, 5.085, 20.177], [9.789, 1.284, 21.959], [2.739, 7.55, 18.104], [8.076, 10.324, 20.081], [1.025, 2.579, 19.673], [4.464, 5.119, 20.014], [4.537, 9.293, 23.717], [4.54, 6.852, 23.783], [1.024, 5.118, 20.108], [6.287, 9.256, 21.764], [4.538, 4.039, 23.728], [9.79, 6.53, 21.958], [4.537, 1.597, 23.774], [9.79, 9.259, 21.762], [6.29, 8.002, 23.35], [4.363, 6.403, 18.429], [4.706, 10.437, 19.836], [2.789, 9.254, 21.763], [6.527, 4.758, 16.058], [9.737, 3.729, 19.701], [4.41, 2.583, 19.724], [2.753, 10.452, 18.185], [1.038, 5.413, 22.258], [9.79, 8.001, 23.344], [1.04, 4.039, 23.73], [1.039, 1.596, 23.776], [3.692, 2.462, 13.083], [2.789, 8.002, 23.35], [2.788, 1.28, 21.958], [4.49, 7.915, 19.91], [8.02, 0.94, 18.371], [9.789, 2.746, 23.357], [6.289, 2.746, 23.356], [7.021, 9.636, 17.838], [1.093, 1.122, 18.251], [8.038, 4.039, 23.732], [6.264, 1.878, 18.28], [2.788, 4.003, 21.774], [0.658, 9.52, 14.906], [8.381, 0.82, 16.136], [4.538, 0.164, 22.244], [1.034, 6.852, 23.78], [6.289, 1.28, 21.961], [0.303, 5.671, 14.599], [2.708, 3.762, 19.64], [8.039, 1.597, 23.778], [2.736, 8.991, 19.614], [0.994, 10.412, 20.072], [6.676, 4.675, 18.179], [0.996, 7.868, 19.815], [1.038, 9.292, 23.716], [0.866, 6.423, 18.258], [8.039, 0.167, 22.244], [7.8, 6.328, 16.588], [0.442, 1.31, 16.232], [6.318, 8.85, 19.64], [2.789, 2.746, 23.354], [0.577, 6.549, 16.278], [6.244, 7.309, 18.202], [3.256, 4.004, 16.275], [4.931, 0.687, 16.616], [2.352, 4.998, 14.667], [8.105, 6.248, 18.624], [7.692, 9.538, 12.037], [9.464, 2.52, 16.12], [9.916, 10.04, 16.005], [10.265, 3.904, 15.316], [2.544, 5.009, 18.037], [4.372, 1.145, 18.352], [6.03, 1.623, 15.528], [1.579, 9.178, 13.096], [7.191, 8.118, 16.465], [10.382, 9.225, 11.958], [9.572, 2.387, 17.996], [5.061, 3.165, 15.637], [9.987, 10.172, 18.006], [3.309, 10.266, 12.866], [6.121, 8.001, 15.012], [4.696, 5.567, 16.599], [7.982, 7.718, 20.017]]}, "structure_after_r2SCAN": {"cell_angstrom": [10.5, 10.5, 29.0], "elements": "O O Si O Si O O O O O Si Si O O O O O O O Si O O Si O O O O O Si O O O O Si O Si O Si O O Si O O O Si O O O Si O Si Si Si Si Si O O O O O O O O O Si Si Si Si O Si O Si Hf O O O Hf Hf O O O O O O Hf Hf O O O O O O O O O O O O O O O Hf Hf O O Hf Hf O O Hf Hf O O O Hf O O Hf Hf Hf O Hf O O O O O Hf O O Hf Hf O Hf O O O O Hf Hf O O Hf Hf O O In O O Ti O Ti Ti O O Ti Ti In Ti O O O O O O O O", "tags": "00010011011110000011101100110101000001010110010010111111110011111000000011221221212122212111122122222211211112222122112211212112221121111212111211111111111111111111111", "positions_angstrom": [[3.497, 2.172, 6.315], [4.709, 10.22, 8.642], [0.591, 2.062, 8.677], [7.512, 2.582, 9.532], [2.102, 1.363, 6.325], [1.678, 7.81, 5.217], [0.65, 1.83, 10.281], [3.022, 4.772, 11.93], [9.574, 1.588, 8.333], [8.843, 0.344, 10.328], [6.816, 4.035, 9.82], [9.093, 5.136, 11.452], [4.139, 6.82, 13.197], [1.025, 2.388, 5.66], [9.637, 4.157, 6.408], [4.038, 8.484, 5.869], [7.383, 0.137, 8.284], [5.687, 0.768, 6.475], [5.414, 8.53, 10.408], [2.877, 5.854, 13.111], [9.9, 6.154, 10.454], [10.448, 8.305, 8.95], [4.61, 2.341, 10.143], [7.61, 5.015, 10.815], [1.365, 6.654, 7.598], [8.922, 6.267, 8.029], [7.96, 7.887, 9.947], [2.613, 8.344, 9.773], [2.509, 8.99, 5.975], [9.427, 7.222, 17.814], [2.26, 10.498, 5.45], [3.057, 2.683, 10.47], [4.19, 7.248, 8.246], [8.236, 1.189, 9.152], [9.948, 6.637, 5.682], [6.011, 10.142, 7.616], [7.526, 5.428, 5.988], [4.21, 8.636, 9.302], [5.747, 3.474, 6.39], [4.967, 1.072, 11.114], [4.978, 2.168, 6.93], [9.298, 5.624, 12.969], [9.575, 3.592, 11.339], [4.911, 2.234, 8.573], [9.001, 5.64, 6.537], [6.597, 7.226, 12.215], [5.216, 6.1, 6.35], [1.629, 1.094, 7.874], [-0.031, 2.315, 11.668], [0.963, 3.523, 8.037], [5.746, 6.762, 13.485], [9.29, 7.169, 9.334], [4.35, 0.846, 12.634], [2.731, 3.176, 11.98], [6.907, 8.344, 11.11], [1.559, 6.81, 13.02], [8.551, 8.528, 15.198], [1.228, 2.888, 12.521], [6.573, 4.87, 8.443], [2.074, 9.091, 7.528], [5.615, 0.742, 13.681], [5.45, 3.658, 10.594], [9.65, 1.159, 12.526], [6.172, 5.264, 13.833], [9.128, 10.232, 11.764], [6.244, 4.941, 6.836], [4.938, 7.596, 6.878], [1.471, 7.997, 8.523], [6.199, 8.6, 7.15], [1.042, 6.544, 5.999], [1.518, 5.007, 5.715], [0.704, 3.779, 6.435], [9.638, 8.62, 19.246], [7.971, 2.191, 19.486], [6.177, 6.206, 21.512], [9.677, 3.683, 21.322], [6.218, 3.196, 19.233], [7.926, 5.091, 21.804], [7.922, 8.97, 23.257], [7.605, 2.89, 15.281], [6.176, 3.682, 21.32], [9.578, 4.793, 17.811], [2.676, 6.205, 21.513], [2.714, 2.12, 17.288], [4.426, 5.092, 21.804], [0.925, -0.157, 21.789], [7.929, 6.531, 23.324], [7.95, 4.769, 19.731], [9.675, 0.962, 21.504], [2.642, 7.263, 17.682], [7.972, 10.018, 19.647], [0.934, 2.275, 19.223], [4.364, 4.808, 19.563], [4.424, 8.971, 23.261], [4.426, 6.53, 23.327], [0.921, 4.805, 19.667], [6.173, 8.934, 21.308], [4.424, 3.717, 23.273], [9.676, 6.208, 21.502], [4.424, 1.275, 23.318], [9.676, 8.937, 21.306], [6.177, 7.68, 22.894], [4.265, 6.113, 17.991], [4.602, 10.126, 19.381], [2.676, 8.932, 21.307], [6.455, 4.519, 15.625], [9.645, 3.435, 19.247], [4.322, 2.281, 19.237], [2.629, 10.155, 17.747], [0.925, 5.091, 21.802], [9.676, 7.679, 22.889], [0.927, 3.717, 23.274], [0.925, 1.274, 23.32], [3.659, 2.315, 13.002], [2.676, 7.68, 22.894], [2.675, 0.958, 21.502], [4.385, 7.612, 19.48], [7.939, 0.669, 17.949], [9.676, 2.424, 22.902], [6.175, 2.424, 22.9], [6.951, 9.335, 17.43], [0.982, 0.84, 17.788], [7.924, 3.717, 23.276], [6.2, 1.614, 17.759], [2.674, 3.681, 21.318], [0.71, 9.142, 14.75], [8.165, 0.612, 15.786], [4.424, -0.158, 21.788], [0.921, 6.53, 23.324], [6.175, 0.958, 21.506], [0.283, 5.49, 14.307], [2.617, 3.451, 19.187], [7.925, 1.275, 23.322], [2.635, 8.688, 19.164], [0.862, 10.112, 19.606], [6.594, 4.4, 17.732], [0.885, 7.572, 19.394], [0.924, 8.97, 23.26], [0.773, 6.141, 17.875], [7.925, -0.155, 21.788], [7.733, 6.08, 16.152], [0.282, 1.019, 15.747], [6.213, 8.539, 19.208], [2.676, 2.424, 22.898], [0.498, 6.408, 15.929], [6.16, 7.002, 17.797], [3.219, 3.694, 15.84], [4.846, 0.307, 16.24], [2.356, 4.884, 14.362], [7.997, 5.965, 18.203], [7.648, 9.525, 12.002], [9.384, 2.314, 15.675], [9.824, 9.764, 15.584], [10.334, 3.688, 15.05], [2.447, 4.71, 17.6], [4.24, 0.819, 17.879], [6.098, 1.318, 15.327], [1.61, 8.98, 12.892], [7.144, 7.876, 16.078], [10.332, 9.205, 11.917], [9.504, 2.111, 17.56], [5.086, 2.852, 15.439], [9.865, 9.89, 17.549], [3.284, 10.143, 12.691], [5.936, 7.775, 14.763], [4.606, 5.298, 16.18], [7.873, 7.404, 19.604]]}, "run_times": ["melt and quench of 2 cells with the learned potential PET-MAD, 64 runs (167 atoms): 2,274 to 6,223 s each on 4 vCPUs (AMD EPYC, Intel Xeon).", "r²SCAN relaxation, 128 runs (167 atoms): 106 to 886 s each on 16 vCPUs (AMD EPYC, Intel Xeon).", "HSE06 single point, 4 runs (167 atoms): 436 to 831 s each on 16 vCPUs (AMD EPYC, Intel Xeon)."]}